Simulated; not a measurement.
{"formula": "Sr2CaGe2N2", "space_group": "P2_1/m", "property": "electric field gradients and quadrupole couplings", "method": {"name": "r²SCAN", "program": "dft", "known_error": "In our tests on 74 crystals, 83 quadrupole couplings of various elements lay typically 10% from the measured ones, and within 25% four times in five, though small ones can be far off."}, "notes": ["The gradients are for atoms at rest. Vzz is the tensor's principal value of largest size. A coupling is the size of eQVzz/h, for the isotope's tabulated quadrupole moment Q (Stone, IAEA, INDC(NDS)-0833, 2021). A site's number counts its element's sites in the structure's order."], "caution": "Some of these results are doubtful; see the notes after them.", "values": {"sites": {"Sr1": {"Vzz_1e21_V_per_m2": 6.74, "asymmetry": 0.03, "isotope": "87Sr", "quadrupole_coupling_size_MHz": 49.7, "highest_NQR_line_MHz": 8.29}, "Sr2": {"Vzz_1e21_V_per_m2": 0.54, "asymmetry": 0.45, "isotope": "87Sr", "quadrupole_coupling_size_MHz": 3.99, "highest_NQR_line_MHz": 0.654}, "Ca": {"Vzz_1e21_V_per_m2": -3.53, "asymmetry": 0.93, "isotope": "43Ca", "quadrupole_coupling_size_MHz": 3.48, "highest_NQR_line_MHz": 0.677}, "Ge1": {"Vzz_1e21_V_per_m2": 14.8, "asymmetry": 0.78, "isotope": "73Ge", "quadrupole_coupling_size_MHz": 70.2, "highest_NQR_line_MHz": 11.1}, "Ge2": {"Vzz_1e21_V_per_m2": -4.2, "asymmetry": 0.87, "isotope": "73Ge", "quadrupole_coupling_size_MHz": 19.9, "highest_NQR_line_MHz": 3.11}, "N1": {"Vzz_1e21_V_per_m2": -2.72, "asymmetry": 0.71, "Vzz_axis": "at 75° to its shortest bond (to Ge)", "isotope": "14N", "quadrupole_coupling_size_MHz": 1.35, "highest_NQR_line_MHz": 1.25}, "N2": {"Vzz_1e21_V_per_m2": -2.73, "asymmetry": 0.6, "Vzz_axis": "at 83° to its shortest bond (to Ge)", "isotope": "14N", "quadrupole_coupling_size_MHz": 1.35, "highest_NQR_line_MHz": 1.22}}}, "structure": {"cell": {"a": 8.868, "b": 3.82, "c": 9.42, "beta": 110.7}, "sites": [["Sr", "2e", 0.1248, 0.25, 0.3508], ["Sr", "2e", 0.3184, 0.25, 0.946], ["Ca", "2e", 0.5109, 0.25, 0.6603], ["Ge", "2e", 0.7535, 0.25, 0.3504], ["Ge", "2e", 0.9156, 0.25, 0.9439], ["N", "2e", 0.5636, 0.25, 0.1802], ["N", "2e", 0.675, 0.25, 0.511]], "relaxed_in": "r²SCAN", "starting_structure": "a calculated one, made by putting other elements into a structure from the Materials Project or the Crystallography Open Database and relaxing it with the learned potential PET-OMat"}, "ground_state": {"method": "r²SCAN", "program": "dft", "energy_above_hull_meV_per_atom": 22, "magnetic_order": "none"}, "notes_on_the_results": {"notes": ["By Löwdin's projections, N1's p orbital along the axis of Vzz holds 1.50 electrons, and the two across it 1.37 each on average; N2's p orbital along the axis of Vzz holds 1.51 electrons, and the two across it 1.38 each on average. These counts move charge from anions to cations, so they compare only between sites with like neighbours, and to about 0.03 electron. In our tests an imbalance of under 0.2 electron followed the gradient poorly.", "At Sr1, Sr2, Ca, Ge1 and Ge2, a coarser mesh of k-points may change the gradient by up to a quarter, or by 0.04 × 10²¹ V/m² where it is small.", "Where the asymmetry is near 1, Vzz's sign and axis say little."]}, "run_times": {"this_property": ["r²SCAN single point with electric field gradients, 2 runs (14 atoms): 15 s (320 k-points) and 18 s (630 k-points) on 16 vCPUs (AMD EPYC).", "r²SCAN single point (14 atoms, 320 k-points): 25 s on 16 vCPUs (AMD EPYC).", "Together these used 15 vCPU-minutes."]}}